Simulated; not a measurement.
{"title": "HF breaking its H–F bond, on bare Al(111)", "sort": "an etchant's dissociation", "process": "chemical etching, by neutral molecules or atoms in a vacuum, with no ions, light or solvent", "equation": "the surface + HF(g) → F (on 1 Al) + H (on 3 Al)", "notation": "A star marks an atom that is bound to the rest of the solid, a dot a dangling bond, and (g) one molecule or atom in the gas.", "surface": "bare Al(111).", "molecules": ["HF, hydrogen fluoride"], "series": [{"series": "A molecule breaks one of its bonds on a bare surface (the surface: bare Al(111))", "what_changes": "the etchant", "here": "HF"}, {"series": "A molecule breaks one of its bonds on a bare surface (the etchant: HF)", "what_changes": "the surface and its site", "here": "bare Al(111)"}], "method": {"slab": "The slab was cut from the bulk crystal, with 4 atomic layers. The lowest 2 are held at the bulk's places. For this record DFT relaxed all but the 32 held atoms of the slab's 64 (Al₆₄), in a periodic cell of 11.28 by 11.28 Å at 120° (1.10 nm²) that is 22.5 Å high.", "dft": "Plane-wave PAW DFT, with a cutoff of 570 eV (around which the plane waves fade out), a 3×3 mesh of k-points centred on Γ, Gaussian smearing of 0.2 eV and a dipole correction. Each gas is one molecule in a box, at the same cutoff. Structures were converged on r²SCAN+rVV10's own forces, to 0.03 eV/Å unless a doubt says otherwise, by our optimiser, in which a learned potential only chooses the next point. Each energy is then a single point with a search for lower electronic states, magnetic ones included. The values in rev-vdW-DF2 and RPBE are such single points on r²SCAN+rVV10's structures, and not those methods' own minima or saddles. RPBE has no dispersion term, so can put a state that dispersion binds, as it does a large adsorbed molecule, far too high.", "search": "Paths were searched with the potential PET-MAD (PET-MAD-S 1.6, learned from r²SCAN without spin), with D3(BJ) added. From 1 choice of reacting atoms it relaxed 101 poses with the bonds half made, tried to climb from 7 of them to saddles, and drove the bonds from 10 other starts, and found 17 paths, repeats included. 3 of the lowest paths were then tried in DFT. The record gives one that runs downhill from the gas if there is one, and otherwise the lowest, preferring those without side reactions. Each saddle has a negative curvature in DFT, and was followed down on both sides. A lower path, or another reaction altogether, may exist. Any barrier between the gas and the path's start wasn't searched for in DFT. Beside those counts, a second search from 24 new starts, with another learned potential, offered DFT two further paths. The path that is given came from it. The lowest product was sought from poses of the whole gas, and then by 404 relaxations in another learned potential, with the fragments set down at random sites or as in like cases' products. DFT relaxed 4 of the forms that those searches gave. The times that are listed leave out those searches' runs on the potentials.", "zero_point_terms": "They are harmonic, from the vibrations of 4 atoms at and around the reacting bonds, with all the others held.", "warnings": "The optimiser's points go through the program's interface for dynamics, which can warn of a trajectory's energy whenever the search jumps to an unrelated structure. A real change of electronic state at a given structure shows against its single point, and is then listed as a doubt."}, "known_errors": ["This sort of step hasn't been checked against measurements. Where 17 saddles from the same search were set against experiments, mostly for small molecules on silicon and metals, r²SCAN+rVV10's energy from the gas was off by 0.38 eV on average (70% of their mean size), and too low in 16. In a related check of 14 measured bonds of H, O, Cl and I atoms to metals, r²SCAN+rVV10 overbound by a mean 12% (28% in the four with a halogen), where RPBE erred by 5%.", "In a random 44 steps with a whole barrier, a harder search from another seed moved that by a mean 0.04 eV (3%), and lowered no highest saddle by over 0.05 eV, but in two it found only a barrier 0.3 or 0.5 eV (5 or 48%) higher. Of eight with a partial or stray path, it lowered one by 1.05 eV (75% of those barriers' mean). Of 11 with no barrier, it gave a saddle in one. ", "Energies are electronic ones, extrapolated to no smearing, with no zero-point, thermal or entropy terms and no spin–orbit coupling. They hold for this slab and coverage, and the slab's size wasn't varied for this case."], "reacting_bonds": {"mechanism_searched": "One H–F bond parts. The halves were drawn towards open atoms of the surface, but are free to end anywhere, or to part further.", "site_and_mechanism": "with F drawn to Al and H to Al", "bonds_to_break": ["F65–H66"], "pairs_that_the_search_drew_together": ["Al49–F65", "Al50–H66"]}, "outcome": "One saddle was found on the path.", "values": [{"quantity": "barrier", "definition": "The energy of the saddle less that of the path's start.", "eV": {"r²SCAN+rVV10": 0.23, "rev-vdW-DF2": 0.24, "RPBE": 0.45}, "agreement": "The slab's 2 methods with dispersion span 0.01 eV, or 4% of r²SCAN+rVV10's value.", "zero_point_term_to_add_eV": {"r²SCAN+rVV10": -0.13}}, {"quantity": "saddle's energy from the gas", "definition": "The energy of the saddle less that of the reactants apart. It's negative where the saddle lies below the gas's level.", "eV": {"r²SCAN+rVV10": 0.07, "rev-vdW-DF2": 0.09, "RPBE": 0.4}, "agreement": "The slab's 2 methods with dispersion agree on the sign, and span 0.02 eV. RPBE, without dispersion, has the same sign as r²SCAN+rVV10.", "zero_point_term_to_add_eV": {"r²SCAN+rVV10": -0.11}}, {"quantity": "reverse barrier", "definition": "The energy of the saddle less that of the path's end.", "eV": {"r²SCAN+rVV10": 1.34, "rev-vdW-DF2": 1.29, "RPBE": 1.23}, "agreement": "The slab's 2 methods with dispersion span 0.05 eV, or 4% of r²SCAN+rVV10's value.", "zero_point_term_to_add_eV": {"r²SCAN+rVV10": -0.07}}, {"quantity": "adsorption energy", "definition": "The energy of the path's start less that of the reactants apart. It's negative where the gas binds, before it reacts. Only places near the reacting sites were searched.", "eV": {"r²SCAN+rVV10": -0.17, "rev-vdW-DF2": -0.15, "RPBE": -0.05}, "agreement": "The slab's 2 methods with dispersion agree on the sign, and span 0.02 eV, or 12% of r²SCAN+rVV10's value. RPBE, without dispersion, has the same sign as r²SCAN+rVV10.", "zero_point_term_to_add_eV": {"r²SCAN+rVV10": 0.01}}, {"quantity": "reaction energy", "definition": "The energy of the path's end less that of the reactants apart. It's negative where the step releases energy. The product is the minimum in which this path ends, and may not be the lowest.", "eV": {"r²SCAN+rVV10": -1.27, "rev-vdW-DF2": -1.21, "RPBE": -0.83}, "agreement": "The slab's 2 methods with dispersion agree on the sign, and span 0.06 eV, or 5% of r²SCAN+rVV10's value. RPBE, without dispersion, has the same sign as r²SCAN+rVV10.", "zero_point_term_to_add_eV": {"r²SCAN+rVV10": -0.05}}], "rate_constants": {"about": "log₁₀ of rates in s⁻¹ over one saddle at one site, by harmonic transition-state theory. Each takes its method's energies, and r²SCAN+rVV10's quantum vibrations of the atoms that the zero-point terms cover, with those under 50 cm⁻¹ raised to that. The spread is that of the methods with dispersion. It isn't the whole error, since tunnelling, other paths, anharmonic motion and the other atoms' entropy are left out. None is given where a barrier is too low for the theory, or from a molecule that the method binds by under 3kT. They haven't been checked against measurements, and aren't rates of growth or etching.", "tables": [{"of": "From the gas over the saddle. It's for a free site and an ideal gas at 1 Torr, and holds while adsorbed molecules mostly desorb again. None is given where they would mostly fill the site.", "rates": [{"celsius": 25, "log10_per_second": {"r²SCAN+rVV10": 4.0, "rev-vdW-DF2": 3.7, "RPBE": -1.7}, "spread_in_decades": 0.3}, {"celsius": 250, "log10_per_second": {"r²SCAN+rVV10": 3.7, "rev-vdW-DF2": 3.5, "RPBE": 0.4}, "spread_in_decades": 0.2}, {"celsius": 600, "log10_per_second": {"r²SCAN+rVV10": 3.6, "rev-vdW-DF2": 3.5, "RPBE": 1.7}, "spread_in_decades": 0.1}]}, {"of": "From the path's start over the saddle. The molecule can desorb instead, so this doesn't rank gases by how readily they react.", "rates": [{"celsius": 25, "log10_per_second": {"r²SCAN+rVV10": 9.7, "rev-vdW-DF2": 9.6, "RPBE": null}, "spread_in_decades": 0.1}, {"celsius": 250, "log10_per_second": {"r²SCAN+rVV10": 10.3, "rev-vdW-DF2": 10.3, "RPBE": null}, "spread_in_decades": 0.0}]}, {"of": "Backwards from the path's end over the saddle.", "rates": [{"celsius": 25, "log10_per_second": {"r²SCAN+rVV10": -9.1, "rev-vdW-DF2": -8.3, "RPBE": -7.2}, "spread_in_decades": 0.8}, {"celsius": 250, "log10_per_second": {"r²SCAN+rVV10": 0.4, "rev-vdW-DF2": 0.8, "RPBE": 1.5}, "spread_in_decades": 0.4}, {"celsius": 600, "log10_per_second": {"r²SCAN+rVV10": 5.5, "rev-vdW-DF2": 5.7, "RPBE": 6.1}, "spread_in_decades": 0.2}]}]}, "notes": ["A separate search over sites and conformers found no product of this equation alone that lies more than 0.05 eV below this path's."], "states": {"about": "All of these are r²SCAN+rVV10's, unless a key names another method. An atom's number is its place in the cell, and a bonded neighbour is any atom within about 1.3 times the sum of the covalent radii, which at a saddle can be a mere contact. Energies count from the surface before the step, with any arriving gas far away. An imaginary wavenumber is from DFT's curvature along a direction that the optimiser's model gave, so its size is a lower limit. Stiff vibrations are the harmonic ones above 1300 cm⁻¹, of the atoms around the reacting bonds alone. Bader's charges are left out where their basins were doubtful, and on a slab with covalent bonds between like atoms, where their signs can mislead. Löwdin's are on another scale, and are too positive by the electrons that their orbitals miss, as their mean shows. Where a molecule has no bound empty level, its LUMO is a state of its box. The dipole is the whole cell's, and is positive where its positive end is on top.", "in_order": [{"state": "the surface before the step", "is": "a minimum", "bonded_neighbours_Å": {"Al49": "9 Al at 2.82 to 2.83", "Al50": "9 Al at 2.82 to 2.83"}, "loewdin_charges_e": {"Al49": 0.05, "Al50": 0.05, "mean of all atoms": 0.05}, "work_function_eV": 4.14, "dipole_e_Å": 0.0}, {"state": "the arriving gas", "is": "a molecule of HF", "lengths_Å": {"F65–H66": 0.92}, "stiff_vibrations_per_cm": [4095], "bonded_neighbours_Å": {"F65": "H66 0.92", "H66": "F65 0.92"}, "bader_charges_e": {"F65": -0.72, "H66": 0.72}, "loewdin_charges_e": {"F65": -0.46, "H66": 0.53, "mean of all atoms": 0.04}, "homo_lumo_gap_eV": {"r²SCAN+rVV10": 9.73}}, {"state": "the path's start", "is": "a minimum", "energy_eV": -0.17, "lengths_Å": {"F65–H66": 0.93, "Al49–F65": 3.44, "Al50–H66": 2.91}, "stiff_vibrations_per_cm": [3770], "bonded_neighbours_Å": {"Al49": "9 Al at 2.82 to 2.83", "Al50": "9 Al at 2.82 to 2.83", "F65": "H66 0.93", "H66": "F65 0.93"}, "loewdin_charges_e": {"Al49": 0.05, "Al50": 0.02, "F65": -0.45, "H66": 0.47, "mean of all atoms": 0.05}, "work_function_eV": 4.66, "dipole_e_Å": -0.32}, {"state": "the saddle", "is": "a saddle", "energy_eV": 0.07, "lengths_Å": {"F65–H66": 1.14, "Al49–F65": 1.92, "Al50–H66": 2.28}, "imaginary_wavenumber_per_cm": 909, "bonded_neighbours_Å": {"Al49": "F65 1.92, 9 Al at 2.76 to 2.95", "Al50": "9 Al at 2.79 to 2.95", "F65": "H66 1.14, Al49 1.92", "H66": "F65 1.14"}, "loewdin_charges_e": {"Al49": 0.34, "Al50": 0.01, "F65": -0.41, "H66": 0.31, "mean of all atoms": 0.05}, "work_function_eV": 4.23, "dipole_e_Å": -0.05}, {"state": "the path's end", "is": "a minimum", "energy_eV": -1.27, "lengths_Å": {"F65–H66": 2.42, "Al49–F65": 1.69, "Al50–H66": 1.81}, "bonded_neighbours_Å": {"Al49": "F65 1.69, H66 2.00, 9 Al at 2.82 to 3.13", "Al50": "H66 1.81, 9 Al at 2.76 to 3.00", "F65": "Al49 1.69", "H66": "Al54 1.81, Al50 1.81, Al49 2.00"}, "loewdin_charges_e": {"Al49": 0.6, "Al50": 0.15, "F65": -0.54, "H66": -0.12, "mean of all atoms": 0.05}, "work_function_eV": 4.52, "dipole_e_Å": -0.24, "other_bonds_since_the_reactants": "Al49–H66 and Al54–H66 formed"}]}, "structures": {"about": "Positions in Å of the reacting groups and the atoms that hold them, with the vacuum along +z. The minima and saddles are r²SCAN+rVV10's. The slab is periodic in its plane, so two bonded atoms may be printed a cell apart.", "the path's start": "Al49 0.00 6.51 12.89; Al50 -1.41 8.96 12.91; Al54 1.41 8.96 12.91; F65 0.00 7.66 16.13; H66 0.00 8.05 15.28", "the saddle": "Al49 0.00 6.40 13.04; Al50 -1.39 8.99 12.92; Al54 1.39 9.00 12.92; F65 0.01 6.94 14.88; H66 0.02 7.98 14.40", "the path's end": "Al49 0.00 6.42 13.30; Al50 -1.48 9.00 12.87; Al54 1.48 9.00 12.87; F65 0.00 6.32 14.98; H66 0.00 8.38 13.72"}, "run_times": ["search for the step's paths with the learned potential PET-MAD and D3(BJ) (66 atoms): 516 s on 16 vCPUs (Intel Xeon).", "starts for a second search with the learned potential PET-MAD and D3(BJ) (66 atoms): 144 s on 8 vCPUs (Intel Xeon).", "searches for saddles and their ends with a learned potential, and not DFT (66 atoms): 13 s on one shared H100.", "single points on a second search's paths with the learned potential PET-MAD and D3(BJ) (66 atoms): 40 s on 4 vCPUs (AMD EPYC).", "r²SCAN+rVV10 relaxation, with the learned potential PET-MAD choosing the steps, 7 runs (64 to 66 atoms): 67 to 350 s each on 16 vCPUs (AMD EPYC 9755, Intel Xeon, Intel Xeon Platinum 8375C).", "r²SCAN+rVV10 single point, with a search for lower electronic states, 10 runs (64 to 66 atoms): 97 to 301 s each on 16 vCPUs (AMD EPYC, AMD EPYC 9755, AMD EPYC 9R45, Intel Xeon, Intel Xeon 6975P-C).", "r²SCAN+rVV10 relaxation of a molecule in the DFT code, with the learned potential PET-MAD choosing the steps (2 atoms): 11 s on 8 vCPUs (AMD EPYC).", "r²SCAN+rVV10 single point of a molecule in the DFT code, with a search for lower electronic states (2 atoms): 17 s on 8 vCPUs (AMD EPYC).", "r²SCAN+rVV10 search for saddles and their ends in the DFT code, with the learned potential PET-MAD choosing the steps (66 atoms): 1,020 s on 16 vCPUs (Intel Xeon).", "rev-vdW-DF2 single point of a molecule in the DFT code, with a search for lower electronic states (2 atoms): 9 s on 8 vCPUs (AMD EPYC).", "RPBE single point of a molecule in the DFT code, with a search for lower electronic states (2 atoms): 6 s on 8 vCPUs (AMD EPYC).", "rev-vdW-DF2 single point, with a search for lower electronic states (64 atoms): 228 s on 16 vCPUs (Intel Xeon).", "RPBE single point, with a search for lower electronic states (64 atoms): 158 s on 16 vCPUs (Intel Xeon).", "rev-vdW-DF2 single points on 3 structures in the DFT code, with a search for lower electronic states (66 atoms): 515 s on 16 vCPUs (Intel Xeon).", "RPBE single points on 3 structures in the DFT code, with a search for lower electronic states (66 atoms): 180 s on 16 vCPUs (AMD EPYC 9R45).", "r²SCAN+rVV10 force constants by finite differences in the DFT code, 4 runs (64 to 66 atoms): 153 to 377 s each on 16 vCPUs (AMD EPYC, Intel Xeon).", "r²SCAN+rVV10 force constants by finite differences in the DFT code (2 atoms): 25 s on 8 vCPUs (AMD EPYC)."]}